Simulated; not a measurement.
{"formula": "ScZrCo2", "space_group": "P4/mmm", "property": "orbital make-up of the electronic states", "method": {"name": "r²SCAN, with Löwdin's projections of the states", "program": "our DFT code", "known_error": "In our tests on 61 crystals, our DFT code and VASP agreed within 0.05 eV on a centre and 1 point on a share nine times in ten, but another choice of orbitals often changes a share by 10 to 60% of itself, and typically moves a centre by 0.1 eV, or by 0.3 for an early metal's d and 0.7 for a metal's p."}, "notes": ["Our DFT code projects the states on free atoms' orbitals, made orthogonal by Löwdin's method, and our own script averages over energy, so counts and shares are approximate.", "A shell's centre is the mean energy of the middle 80% of its filled states, over all its element's atoms, and its marks are the means around their 10% and 90% points. Its count includes its share of the bonds, so a formally empty shell has one too.", "Energies are from the Fermi level, and states are counted down to −12 eV, or −17 for Sc 3d and Zr 4d. A shell may have gaps between its marks, so its centre is a mean and needn't be a level. Weight in a distant band can pull a mark far out, and the centre too.", "Densities of states are of both spins, and are converged to about 5%, except beside narrow peaks and in dips. Those at the Fermi level are averaged over about 0.1 eV, so beside a steep edge they take in its tail.", "The rest of the states lies in shells that aren't named, such as most elements' outer s, or in no orbital, as between the atoms. Most metals' empty p shells aren't projected on, so their neighbours' counts and shares take in part of that weight.", "The d shell of Sc is wide enough to take in part of the neighbours' states, so its weight in the filled states and at the Fermi level can be too high.", "The remaining notes are on the crystal's structure and ground state.", "r²SCAN puts the magnetic metals Cr, Fe and Co too low in energy beside many of their compounds, so one that has been made can seem unstable, most of all where that element is among its competing phases.", "r²SCAN can give a metal moments that are too large, or that the real one lacks, and can choose the wrong order."], "structure": {"cell": {"a": 4.492, "c": 3.171}, "sites": [["Sc", "1a", 0, 0, 0], ["Zr", "1c", 0.5, 0.5, 0], ["Co", "2e", 0, 0.5, 0.5]], "relaxed_in": "r²SCAN", "starting_structure": "a calculated one from the Alexandria database"}, "values": {"filled_shells": {"Sc 3d": {"electrons_per_atom": 2.0, "centre_eV": -1.93, "lower_mark_eV": -3.7, "upper_mark_eV": -0.6}, "Zr 4d": {"electrons_per_atom": 3.2, "centre_eV": -2.3, "lower_mark_eV": -3.9, "upper_mark_eV": -0.7}, "Co 3d": {"electrons_per_atom": 7.8, "centre_eV": -2.06, "lower_mark_eV": -3.3, "upper_mark_eV": -1.0}}, "states_at_the_fermi_level_per_eV_per_atom": 0.41, "mean_states_per_eV_per_atom_in_ranges_from_the_fermi_level": {"−1.5 to 0 eV": 1.09, "−0.3 to 0 eV": 0.41, "0 to 0.3 eV": 0.41, "0 to 1.5 eV": 0.72}, "shares_at_the_fermi_level_percent": {"Zr 4d": 32, "Co 3d": 20, "Sc 3d": 17, "the rest": 31}, "states_at_the_fermi_level_per_eV_per_atom_of_its_element": {"Sc 3d": 0.28, "Zr 4d": 0.52, "Co 3d": 0.16}}, "ground_state": {"method": "r²SCAN", "program": "our DFT code", "energy_above_hull_meV_per_atom": 5, "magnetic_order": "ferromagnetic"}, "notes_on_the_results": {"notes": ["Within 1.5 eV of the Fermi level the density of states, per eV and atom and averaged over about 0.1 eV, is highest (2.05) at −1.10 eV. Within 1.5 eV of the Fermi level it is lowest (0.41) at −0.10 eV.", "The remaining notes are on the crystal's structure and ground state.", "The crystal lies 5 meV per atom above another structure of this formula, one from the Materials Project in space group Fm-3m."]}, "run_times": {"this_property": ["Our DFT code, r²SCAN single point with density of states (4 atoms, 704 k-points, 4,725-point k-mesh for the density of states, spin-polarised): 63 s on 4 vCPUs (AMD EPYC)."]}}